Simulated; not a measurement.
{"material": "amorphous Si₆₄N₃₆ at 2.550 g/cm³", "nominal_atomic_percent": {"N": 36.0, "Si": 64.0}, "how_its_cells_were_made": "Learned potentials (NEPs) cooled 6 melts of about 100 atoms (starting temperature 2900 to 3500 K) at 5.8 to 24 K/ps, at the stated density. Of several coolings of each, the amorphous one of lowest energy was annealed by the learned potential PET-MAD. The amorphous ones were 6 from NEP89. VASP, in r²SCAN+rVV10 without spin, then relaxed each glass's atoms at 0 K. Springs hindered gas molecules from forming while it was hot. The density is an input. So fast a quench leaves far more dangling bonds than a real film has, and the composition may really crystallise or unmix.", "cell": "Number 4 of 6. One cell's values scatter about the glass's.", "atoms_in_the_cell": {"N": 36, "Si": 64}, "structure": {"method": "A learned potential's quench, last relaxed in r²SCAN+rVV10 by our DFT code.", "cubic_cell_side_angstrom": 11.444, "positions_angstrom": {"N": [[11.28, 8.82, 6.85], [7.18, 2.99, 5.22], [1.04, 7.31, 8.79], [8.63, 9.92, 7.79], [0.14, 5.87, 6.59], [10.39, 5.48, 8.99], [11.31, 6.82, 11.39], [9.48, 4.34, 4.15], [6.79, 8.41, 6.07], [2.77, 5.01, 5.84], [6.02, 3.38, 0.12], [7.41, 5.86, 5.04], [9.11, 7.18, 6.95], [6.0, 1.09, 6.67], [8.1, 3.19, 1.84], [3.5, 3.16, 0.99], [1.63, 5.32, 1.66], [2.73, 3.24, 3.3], [10.06, 2.78, 9.06], [8.79, 1.57, 6.99], [5.59, 2.76, 2.84], [0.22, 4.07, 11.01], [8.97, 4.36, 6.93], [4.08, 3.47, 9.59], [1.33, 3.9, 8.35], [10.41, 4.91, 1.96], [4.81, 6.9, 4.68], [2.4, 7.66, 6.14], [3.4, 1.77, 7.65], [10.38, 2.01, 2.73], [9.98, 8.21, 9.44], [1.21, 3.17, 5.63], [4.6, 5.65, 11.26], [4.32, 2.79, 5.31], [7.17, 3.17, 8.99], [6.07, 5.45, 2.31]], "Si": [[6.75, 8.01, 9.61], [8.65, 10.91, 9.37], [0.53, 1.61, 5.63], [10.36, 1.18, 1.13], [5.56, 11.16, 7.69], [6.49, 3.8, 1.75], [5.53, 3.93, 8.56], [10.55, 1.07, 9.24], [1.29, 4.54, 6.71], [2.69, 6.41, 2.59], [2.77, 3.5, 4.96], [5.32, 10.07, 3.18], [1.63, 8.47, 2.46], [5.68, 3.38, 4.44], [10.43, 0.92, 4.05], [10.27, 5.77, 3.48], [0.91, 7.42, 7.03], [2.62, 2.73, 8.85], [1.34, 1.2, 10.1], [6.91, 2.3, 10.52], [8.13, 1.65, 0.92], [2.01, 10.66, 9.2], [4.41, 3.89, 11.21], [8.76, 8.89, 10.57], [5.26, 6.16, 9.67], [8.39, 11.2, 4.25], [2.05, 3.66, 1.79], [8.67, 3.01, 8.04], [4.85, 6.39, 1.39], [8.01, 8.99, 1.5], [0.67, 8.35, 0.38], [7.3, 11.2, 2.2], [8.07, 7.38, 5.55], [3.99, 2.29, 2.47], [1.91, 8.47, 9.78], [3.39, 0.07, 3.24], [2.22, 10.55, 1.51], [7.5, 1.36, 5.87], [3.09, 6.48, 5.01], [11.3, 10.47, 1.31], [0.59, 2.53, 0.37], [0.07, 10.18, 5.76], [6.37, 0.1, 9.85], [5.93, 5.65, 4.11], [5.68, 8.6, 1.35], [8.26, 4.35, 5.35], [3.4, 11.17, 11.02], [3.23, 11.39, 7.39], [4.81, 2.36, 6.89], [10.39, 0.71, 6.95], [8.9, 8.8, 3.75], [5.29, 8.54, 5.2], [4.14, 8.15, 9.05], [6.96, 9.28, 7.56], [9.57, 3.53, 2.64], [11.13, 9.5, 3.49], [5.27, 9.65, 10.73], [11.26, 4.02, 9.34], [3.53, 8.93, 6.78], [9.77, 8.62, 7.75], [0.14, 5.33, 0.76], [11.05, 6.9, 9.69], [2.11, 11.31, 5.37], [9.97, 5.7, 7.33]]}}, "density": {"method": "It's an input.", "g_per_cm3": 2.55}, "pressure": {"method": "The static pressure at that density, in r²SCAN+rVV10 by our DFT code.", "known_error": "It was within 1.5 GPa of VASP's in 19 films. It depends on the quench, and isn't a prediction of a deposited film's stress.", "gpa": -1.6}, "thermal_conductivity": {"method": "Calculated by the harmonic theory of Allen and Feldman, in r²SCAN+rVV10 without spin, by our plane-wave PAW DFT code. That relaxed the cell's atoms again at its volume, to 0.003 eV/Å, and found its force constants by perturbation theory, at 500 eV and the k-point (¼, ¼, ¼). They were interpolated to 4×4×4 wavevectors. The long-ranged forces of the Born charges are left out in this cell, and the levels there are smeared by 0.05 eV. A mode's diffusivity sums its couplings to the others by the heat flux, and we gave that sum's delta function a Gaussian's standard deviation of 1.4 meV, which is four spacings of the lower half of the modes. The modes have Bose–Einstein statistics, and the structure is frozen at every temperature. Anharmonicity, the long free paths of sound waves, any electrons' heat and a film's interfaces are left out.", "known_error": "It failed its check, and can read far too low. For 17 films of silicon nitride, silicon and carbon at room temperature, it gave a median 0.7 of the measured value, and 0.4 to 1.0 for eight in ten. It told them apart no better than one constant does. Hydrogenated silicon came out at a third of the measured value, and a bulk diamond-like carbon at under a tenth. Three carbon films read 0.8 to 1.5 at room temperature, and 0.4 to 0.9 at 100 K.", "cautions": ["Some of these results are doubtful; see the notes after them."], "at_300_k_w_per_m_k": 0.896, "along_x_y_and_z_at_300_k_w_per_m_k": [0.931, 0.831, 0.925], "by_temperature_w_per_m_k": {"100 K": 0.434, "150 K": 0.629, "200 K": 0.756, "250 K": 0.839, "300 K": 0.896, "400 K": 0.964, "500 K": 1.0, "600 K": 1.02}, "notes_on_the_results": {"cautions": ["In this cell, halving or doubling the Gaussian changes the value at 100 K by 14%.", "Its response to a field was very uneven, or off by over 10% by the program's estimate, so it was run again without the field."]}}, "run_times": ["r²SCAN+rVV10 relaxation, perturbation theory with a field and Allen–Feldman sums in our DFT code (100 atoms): 844 s on 16 vCPUs (AMD EPYC).", "r²SCAN+rVV10 relaxation, perturbation theory and Allen–Feldman sums in our DFT code (100 atoms): 710 s on 16 vCPUs (AMD EPYC)."]}